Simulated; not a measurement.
{"formula": "Sr2BrClF2", "space_group": "P4mm", "property": "effective masses", "method": {"name": "r²SCAN without spin–orbit coupling or phonons, as the bare bands' conductivity masses, averaged over each edge's carriers at 300 K", "program": "The DFT code and BoltzTraP2 26.3.1", "known_error": "We have no test on bands as narrow as its holes', whose masses depend strongly on the functional, and whose real carriers often hop as small polarons, while in our tests the electrons' masses of 12 semiconductors were 8% off HSE06's."}, "notes": ["A carrier's mass is the harmonic mean over directions.", "The distance to the next band is the least at one k-point, among the states within 0.1 eV of the edge.", "Spin–orbit coupling splits a degenerate valence top, and can make the holes' density-of-states mass lighter.", "The remaining notes are on the crystal's structure and ground state.", "The gap of a halide in r²SCAN is typically 25 to 35% too narrow, by our tests."], "values": {"electron_mass_mₑ": 0.54, "electron_masses_by_direction_mₑ": {"in the ab plane": 0.45, "along c": 0.93}, "electron_density_of_states_mass_mₑ": 0.57, "effective_density_of_conduction_states_at_300_K_per_cm3": 1.1e+19, "conduction_bottom_at": "Γ", "distance_to_the_next_conduction_band_eV": 0.3, "hole_mass_mₑ": 5.7, "hole_masses_by_direction_mₑ": {"in the ab plane": 4.3, "along c": 16}, "hole_density_of_states_mass_mₑ": 8.2, "effective_density_of_valence_states_at_300_K_per_cm3": 5.8e+20, "valence_top_at": "Γ", "distance_to_the_next_valence_band_eV": 0.0}, "structure": {"cell": {"a": 4.161, "c": 7.26}, "sites": [["Sr", "1a", 0, 0, 0], ["Sr", "1b", 0.5, 0.5, 0.3807], ["Br", "1a", 0, 0, 0.5545], ["Cl", "1b", 0.5, 0.5, 0.8535], ["F", "2c", 0.5, 0, 0.1936]], "relaxed_in": "r²SCAN", "starting_structure": "a calculated one, made by putting other elements into a structure from the Materials Project or the Crystallography Open Database and relaxing it with the learned potential PET-OMat"}, "ground_state": {"method": "r²SCAN", "program": "dft", "energy_above_hull_meV_per_atom": 6, "magnetic_order": "none"}, "notes_on_the_results": {"notes": ["Two bands meet at the valence top, to within 5 meV."]}, "run_times": {"this_property": ["r²SCAN single point with band energies, 6 runs (6 atoms, 64 k-points): from 8 s (bands at 19 k-points) to 27 s (bands at 320 k-points) on 4 vCPUs (Intel Xeon), summing to 1.7 min.", "BoltzTraP2, band interpolation and Boltzmann transport (6 atoms, 5 bands, 271 irreducible k-points): 17 s on 4 vCPUs (AMD EPYC).", "Together these used 7.8 vCPU-minutes."]}}